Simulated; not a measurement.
{"formula": "Mg3Au2Sn", "space_group": "P4/mmm", "property": "orbital make-up of the electronic states", "method": {"name": "r²SCAN, with Löwdin's projections of the states", "program": "our DFT code", "known_error": "In our tests on 61 crystals, our DFT code and VASP agreed within 0.05 eV on a centre and 1 point on a share nine times in ten, but another choice of orbitals often changes a share by 10 to 60% of itself, and typically moves a centre by 0.1 eV, or by 0.3 for an early metal's d and 0.7 for a metal's p."}, "notes": ["Our DFT code projects the states on free atoms' orbitals, made orthogonal by Löwdin's method, and our own script averages over energy, so counts and shares are approximate.", "A shell's centre is the mean energy of the middle 80% of its filled states, over all its element's atoms, and its marks are the means around their 10% and 90% points. Its count includes its share of the bonds, so a formally empty shell has one too.", "Energies are from the Fermi level, and states are counted down to −12 eV, or −17 for Sn 5s and Sn 5p. A shell may have gaps between its marks, so its centre is a mean and needn't be a level. Weight in a distant band can pull a mark far out, and the centre too.", "Densities of states are of both spins, and are converged to about 5%, except beside narrow peaks and in dips. Those at the Fermi level are averaged over about 0.1 eV, so beside a steep edge they take in its tail.", "These states are calculated without spin–orbit coupling, which would split Au 5d and Sn 5p."], "caution": "Some of these results are doubtful; see the notes after them.", "structure": {"cell": {"a": 3.258, "c": 11.04}, "sites": [["Mg", "1a", 0, 0, 0], ["Mg", "2g", 0, 0, 0.2961], ["Au", "2h", 0.5, 0.5, 0.1483], ["Sn", "1d", 0.5, 0.5, 0.5]], "relaxed_in": "r²SCAN", "starting_structure": "a calculated one, made by putting other elements into a structure from the Materials Project or the Crystallography Open Database and relaxing it with the learned potential PET-OMat"}, "values": {"filled_shells": {"Au 5d": {"electrons_per_atom": 9.8, "centre_eV": -5.11, "lower_mark_eV": -6.1, "upper_mark_eV": -4.0}, "Sn 5s": {"electrons_per_atom": 1.7, "centre_eV": -7.24, "lower_mark_eV": -10.0, "upper_mark_eV": -2.3}, "Sn 5p": {"electrons_per_atom": 3.3, "centre_eV": -3.1, "lower_mark_eV": -7.1, "upper_mark_eV": -0.7}}, "states_at_the_fermi_level_per_eV_per_atom": 0.3, "mean_states_per_eV_per_atom_in_ranges_from_the_fermi_level": {"−1.5 to 0 eV": 0.3, "−0.3 to 0 eV": 0.28, "0 to 0.3 eV": 0.31, "0 to 1.5 eV": 0.32}, "shares_at_the_fermi_level_percent": {"Sn 5p": 25, "Au 5d": 5, "Sn 5s": 4, "the rest": 65}, "states_at_the_fermi_level_per_eV_per_atom_of_its_element": {"Au 5d": 0.045, "Sn 5s": 0.08, "Sn 5p": 0.45}}, "ground_state": {"method": "r²SCAN", "program": "our DFT code", "energy_above_hull_meV_per_atom": 56, "magnetic_order": "none"}, "notes_on_the_results": {"notes": ["Within 1.5 eV of the Fermi level the density of states, per eV and atom and averaged over about 0.1 eV, is highest (0.35) at +1.05 eV. Within 1.5 eV of the Fermi level it is lowest (0.27) at −0.25 eV.", "The rest of the states lies in shells that aren't named, such as most elements' outer s, or in no orbital, as between the atoms. At the Fermi level it is so large that the named shells are a poor description. Most metals' empty p shells aren't projected on, so their neighbours' counts and shares take in part of that weight."]}, "run_times": {"this_property": ["Our DFT code, r²SCAN single point with density of states (6 atoms, 484 k-points, 2,400-point k-mesh for the density of states): 26 s on 4 vCPUs (AMD EPYC)."]}}